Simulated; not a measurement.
{"formula": "Sb3SBr7", "space_group": "Cm", "property": "Bader charges", "method": {"name": "r²SCAN+rVV10, with Bader's analysis of the density", "program": "our DFT code", "known_error": "In our tests on over 100 crystals, our DFT code's and VASP's mean charges of an element differed by 0.01 e in the median, and by about 0.3 e at most, in perchlorates, where our DFT code's match a calculation with all the electrons."}, "notes": ["Sites are numbered by element in the order of the structure's list, and are given only where an element's atoms differ by 0.05 e or more.", "A Bader charge is not an oxidation state: in a salt it's usually smaller, and in an alloy it also counts how the atoms share the space.", "Our own script averages the atoms' charges, and gives any maximum of the density on a bond between two like atoms of a non-metal or metalloid to those atoms.", "The values leave out spin–orbit coupling.", "The remaining notes are on the crystal's structure and ground state.", "The gap of a halide in r²SCAN+rVV10 is typically 25 to 35% too narrow, by our tests."], "structure": {"cell": {"a": 12.54, "b": 8.013, "c": 9.503, "beta": 131.22}, "sites": [["Sb", "2a", 0, 0, 0], ["Sb", "4b", 0.2572, 0.2432, 0.4759], ["S", "2a", 0.0639, 0, 0.315], ["Br", "2a", 0.4721, 0, 0.6537], ["Br", "2a", 0.5527, 0, 0.3198], ["Br", "2a", 0.9823, 0, 0.6449], ["Br", "4b", 0.2449, 0.2594, 0.1929], ["Br", "4b", 0.313, 0.2605, 0.8652]], "relaxed_in": "r²SCAN+rVV10", "starting_structure": "a calculated one from the Alexandria database"}, "values": {"mean_charges_e": {"Sb": 1.38, "S": -0.8, "Br": -0.48}, "charges_of_unlike_sites_e": {"Br1": -0.47, "Br2": -0.48, "Br3": -0.52, "Br4": -0.45, "Br5": -0.48}, "mean_basin_volumes_Å3": {"Sb": 21.7, "S": 30.1, "Br": 37.4}}, "ground_state": {"method": "r²SCAN+rVV10", "program": "our DFT code", "energy_above_hull_meV_per_atom": 34, "magnetic_order": "none"}, "run_times": {"this_property": ["Our DFT code, r²SCAN+rVV10 single point with Bader charges (11 atoms, 108 k-points): 26 s on 16 vCPUs (AMD EPYC)."]}}